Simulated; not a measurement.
{"material": "YNi4P2", "space_group": "P4_2/mnm (136)", "method": "Plane-wave PAW DFT in our DFT code, on a perfect, fully ordered crystal, which may really be disordered, or stable only at another pressure or temperature. The main method, r²SCAN, relaxed it at 0 K within its space group, and searched its primitive cell for a lower electronic or magnetic state. Its Fermi surface is in r²SCAN, PBEsol, LAK (the meta-GGA of Lebeda, Aschebrock and Kümmel), HSE06 and r²SCAN with spin–orbit coupling, all from that structure and any moments, with no further search. Spin–orbit coupling is left out unless it's named. The interpolated bands were cut into sheets at a row of energies, for a thermal mean at 295 K, and Chambers's formula was summed over the electrons' semiclassical orbits on them, without magnetic breakdown. Except in any section on phonons, the scattering isn't calculated. Every state is assumed to have either the same mean free path λ or the same relaxation time, whose size then cancels from the weak-field Hall coefficient. In r²SCAN, PBEsol, LAK, HSE06 and r²SCAN with spin–orbit coupling the sheets are the program's coarser ones, since the run with the usual ones failed. The Hall tensors for assumed scattering in r²SCAN, PBEsol, LAK, HSE06 and r²SCAN with spin–orbit coupling, at 295 K, and any bands' parts of them, come instead from further runs, in which our own code summed the weak-field limit of Chambers's formula over the sheets' triangles, with no orbits. Those sheets were cut at the usual accuracy.", "definitions": "The Hall tensor R is that of E = (R B) × J, and is negative for electrons. Its mean is a third of its trace. The Hall density is 1/|eR|, from that mean, and counts the carriers only for a single round pocket. ρλ is the resistivity times an equal path, and its mean is that of the mean conductivity. The Hall mobility is the size of the mean R over the mean resistivity, so in an anisotropic metal it mixes directions. It's left out where the anisotropy is extreme, or puts it above the mobility for every choice of axes. The ballistic conductance is per area of the named plane. x lies along a, y in the plane of a and b, and z at right angles to both.", "tests": "Our tests, as shares of a Hall tensor's largest component (or of 0.5e-10 m³/C, if that is more), for assumed scattering: in the main method, finer meshes and sheets moved about 4,000 metals' tensors at 0 K by a median 0.3%, about one in 100 by over 10%, and the worst by 56%. Our own sum over the triangles stands in for the orbits where the usual sheets failed, where ρλ differs over tenfold between directions, or where the tensors at 0 and 295 K lie very far apart. In PBEsol, VASP with BoltzTraP2 repeated 131 cells of up to 8 atoms within a median 2.5% for equal paths and 5% for equal times, though a tenth were over about 20% off, and the worst 73%. The finer settings moved the mean transverse magnetoresistance at 100 T nm by a median 0.3% of itself and up to 20%, where it's over 0.001%. HSE06's k-mesh is twice as coarse as the others', and neither it nor the phonons' meshes were tested.", "lab_check": "Our Hall coefficients missed their lab check, which was fixed beforehand for equal paths. In 15 nonmagnetic compounds at room temperature, two of them silicides and none an aluminide, the main method's differed from the measured ones by a median 59%, with one sign wrong, and 5 of 14 elements' signs were wrong too. For equal times the compounds' differed by 57%, with no sign wrong. With the phonons' own scattering they differed by 39%, with no sign wrong, in the 14 that gave a value. Most of the measurements are of films or were read off figures, and three doubtful ones were left out. Other studies of three of our worst misses, which we looked for only afterwards, differ from those used by up to tenfold and lie nearer to ours, so these figures may overstate our errors up to twofold.", "series": ["Crystals in P4_2/mnm with 8 Ni, 4 P and 2 X in the primitive cell: Hall coefficients"], "doubts": ["Some of these results are doubtful; see the notes after them."], "with_the_phonons'_scattering": "Its phonons weren't calculated, so its stability is unchecked too.", "Hall_coefficient_at_295_K_for_assumed_scattering_1e-10_m3_C": {"r²SCAN": {"equal_mean_free_paths": {"field along a": 0.905, "field along c": 6.18, "mean": 2.66}, "equal_relaxation_times": {"field along a": 3.21, "field along c": 8.35, "mean": 4.92}}, "PBEsol": {"equal_mean_free_paths": {"field along a": 1.11, "field along c": 6.63, "mean": 2.95}, "equal_relaxation_times": {"field along a": 3.6, "field along c": 8.47, "mean": 5.23}}, "LAK": {"equal_mean_free_paths": {"field along a": 0.782, "field along c": 5.86, "mean": 2.47}, "equal_relaxation_times": {"field along a": 2.71, "field along c": 8.49, "mean": 4.64}}, "HSE06": {"equal_mean_free_paths": {"field along a": 3.96, "field along c": 5.96, "mean": 4.62}, "equal_relaxation_times": {"field along a": 3.46, "field along c": 7.88, "mean": 4.93}}, "r²SCAN with spin–orbit coupling": {"equal_mean_free_paths": {"field along a": 1.1, "field along c": 6.56, "mean": 2.92}, "equal_relaxation_times": {"field along a": 3.48, "field along c": 9.17, "mean": 5.38}}}, "its_mean_for_equal_paths": {"sign": "All 5 methods with a value have it positive, though they share that assumption.", "range_across_methods_1e-10_m3_C": 2.15, "as_percent_of_their_mean_size": 69.0}, "from_that_mean": {"r²SCAN": {"sign": "as of holes", "Hall_density_1e22_per_cm3": 2.34, "Hall_density_per_atom": 0.298, "Hall_mobility_for_each_nm_of_path_cm2_V_s": 1.62}, "PBEsol": {"sign": "as of holes", "Hall_density_1e22_per_cm3": 2.11, "Hall_density_per_atom": 0.269, "Hall_mobility_for_each_nm_of_path_cm2_V_s": 1.79}, "LAK": {"sign": "as of holes", "Hall_density_1e22_per_cm3": 2.52, "Hall_density_per_atom": 0.321, "Hall_mobility_for_each_nm_of_path_cm2_V_s": 1.51}, "HSE06": {"sign": "as of holes", "Hall_density_1e22_per_cm3": 1.35, "Hall_density_per_atom": 0.172, "Hall_mobility_for_each_nm_of_path_cm2_V_s": 3.06}, "r²SCAN with spin–orbit coupling": {"sign": "as of holes", "Hall_density_1e22_per_cm3": 2.14, "Hall_density_per_atom": 0.272, "Hall_mobility_for_each_nm_of_path_cm2_V_s": 1.71}}, "by_band_in_r²SCAN_for_equal_paths": {"about": "The bands near the Fermi level, upwards in energy, but for those with next to no part. Two that a screw axis sticks together on a face of the zone count as one.", "bands": [{"percent_of_the_conductivity": 25.8, "part_of_the_mean_Hall_coefficient_1e-10_m3_C": 2.37}, {"percent_of_the_conductivity": 60.2, "part_of_the_mean_Hall_coefficient_1e-10_m3_C": 3.25}, {"percent_of_the_conductivity": 14.0, "part_of_the_mean_Hall_coefficient_1e-10_m3_C": -2.96}]}, "magnetoresistance": {"about": "The rise of the resistivity in a field, in % and to no finer than 0.001, for equal paths. It depends only on the field times the path. A mean is over fields and currents along x, y and z. These values have no lab check.", "transverse_mean": {"r²SCAN": {"100 T nm": 3.4, "1000 T nm": 65.0}, "PBEsol": {"100 T nm": 3.6, "1000 T nm": 67.0}, "LAK": {"100 T nm": 3.5, "1000 T nm": 64.0}, "HSE06": {"100 T nm": 2.8, "1000 T nm": 54.0}, "r²SCAN with spin–orbit coupling": {"100 T nm": 4.1, "1000 T nm": 84.0}}, "longitudinal_mean": {"r²SCAN": {"100 T nm": 1.5, "1000 T nm": 24.0}, "PBEsol": {"100 T nm": 1.7, "1000 T nm": 26.0}, "LAK": {"100 T nm": 1.6, "1000 T nm": 24.0}, "HSE06": {"100 T nm": 1.2, "1000 T nm": 18.0}, "r²SCAN with spin–orbit coupling": {"100 T nm": 1.3, "1000 T nm": 20.0}}, "in_r²SCAN_at_100_T_nm": {"field along x": {"current along x": 1.7, "current along y": 4.5, "current along z": 2.3}, "field along y": {"current along x": 4.5, "current along y": 1.7, "current along z": 2.3}, "field along z": {"current along x": 3.4, "current along y": 3.4, "current along z": 1.2}}}, "Fermi_surface": {"r²SCAN": {"rho_lambda_1e-16_ohm_m2": {"along a": 18.9, "along c": 12.9, "mean": 16.4}, "mean_speed_1e5_m_s": 2.48, "ballistic_conductance_1e15_S_m2": {"(001)": 0.53, "(100)": 0.409, "(110)": 0.424, "(101)": 0.511, "(111)": 0.496}}, "PBEsol": {"rho_lambda_1e-16_ohm_m2": {"along a": 19.7, "along c": 12.5, "mean": 16.5}, "mean_speed_1e5_m_s": 2.38, "ballistic_conductance_1e15_S_m2": {"(001)": 0.538, "(100)": 0.396, "(110)": 0.411, "(101)": 0.517, "(111)": 0.501}}, "LAK": {"rho_lambda_1e-16_ohm_m2": {"along a": 18.5, "along c": 13.3, "mean": 16.4}, "mean_speed_1e5_m_s": 2.45, "ballistic_conductance_1e15_S_m2": {"(001)": 0.521, "(100)": 0.413, "(110)": 0.433, "(101)": 0.504, "(111)": 0.49}}, "HSE06": {"rho_lambda_1e-16_ohm_m2": {"along a": 13.9, "along c": 18.4, "mean": 15.1}, "mean_speed_1e5_m_s": 3.67, "ballistic_conductance_1e15_S_m2": {"(001)": 0.429, "(100)": 0.512, "(110)": 0.528, "(101)": 0.457, "(111)": 0.471}}, "r²SCAN with spin–orbit coupling": {"rho_lambda_1e-16_ohm_m2": {"along a": 20.3, "along c": 13.0, "mean": 17.1}, "mean_speed_1e5_m_s": 2.39, "ballistic_conductance_1e15_S_m2": {"(001)": 0.518, "(100)": 0.386, "(110)": 0.4, "(101)": 0.498, "(111)": 0.482}}}, "at_0_K": {"Hall_coefficient_1e-10_m3_C": {"r²SCAN": {"equal_mean_free_paths": {"field along a": 4.7, "field along c": 12.7, "mean": 7.36}, "equal_relaxation_times": {"field along a": 5.96, "field along c": 12.1, "mean": 8.01}}}, "largest_change_of_a_component_with_finer_meshes_and_sheets_in_r²SCAN": {"equal_mean_free_paths": {"1e-10_m3_C": 0.039, "percent_of_the_largest_component": 0.3}, "equal_relaxation_times": {"1e-10_m3_C": 0.013, "percent_of_the_largest_component": 0.1}}}, "copper_calculated_likewise": {"Hall_coefficient_at_295_K_1e-10_m3_C": {"with_the_phonons'_scattering": {"r²SCAN": -0.399, "PBEsol": -0.389, "RPBE": -0.477}, "equal_mean_free_paths": {"r²SCAN": -0.357, "PBEsol": -0.358, "LAK": -0.35, "HSE06": -0.375}, "equal_relaxation_times": {"r²SCAN": -0.452, "PBEsol": -0.453, "LAK": -0.444, "HSE06": -0.472}}, "transverse_magnetoresistance_at_100_T_nm_percent": {"r²SCAN": 0.027, "PBEsol": 0.027, "LAK": 0.027, "HSE06": 0.028}}, "structure_in_r²SCAN": {"conventional_cell": {"lengths_A": [7.067, 7.067, 3.5678], "angles_deg": [90.0, 90.0, 90.0]}, "primitive_vectors_A": [[7.067, 0.0, 0.0], [0.0, 7.067, 0.0], [0.0, 0.0, 3.5678]], "fractional_sites": [["Y", 0.0, 0.0, 0.0], ["Y", 0.5, 0.5, 0.5], ["Ni", 0.1633, 0.5839, 0.0], ["Ni", 0.8367, 0.4161, 0.0], ["Ni", 0.9161, 0.6633, 0.5], ["Ni", 0.0839, 0.3367, 0.5], ["Ni", 0.3367, 0.0839, 0.5], ["Ni", 0.6633, 0.9161, 0.5], ["Ni", 0.5839, 0.1633, 0.0], ["Ni", 0.4161, 0.8367, 0.0], ["P", 0.2791, 0.2791, 0.0], ["P", 0.7209, 0.7209, 0.0], ["P", 0.2209, 0.7791, 0.5], ["P", 0.7791, 0.2209, 0.5]]}, "notes_on_the_results": {"doubts": ["In HSE06 the program warned of a possible lower state, with a gap or unpaired spins, though true metals can get that warning too. None was searched for."]}, "run_times": ["r²SCAN relaxation of the crystal, with a search for lower electronic states, in our DFT code (14 atoms): 167 s on 32 vCPUs (Intel Xeon).", "r²SCAN Fermi sheets at 295 K, with their orbits in a magnetic field, in our DFT code, in which at least one calculation stopped for want of memory: 107 s on 16 vCPUs (Intel Xeon).", "r²SCAN Fermi sheets at 295 K, with their orbits in a magnetic field, in our DFT code (14 atoms): 109 s on 16 vCPUs (Intel Xeon).", "r²SCAN Fermi sheets at 0 K, with their orbits in a magnetic field, in our DFT code, 2 runs (14 atoms): 29 to 59 s each on 16 vCPUs (AMD EPYC).", "PBEsol Fermi sheets at 295 K, with their orbits in a magnetic field, in our DFT code, in which at least one calculation stopped for want of memory: 53 s on 16 vCPUs (AMD EPYC).", "PBEsol Fermi sheets at 295 K, with their orbits in a magnetic field, in our DFT code (14 atoms): 61 s on 16 vCPUs (Intel Xeon).", "LAK Fermi sheets at 295 K, with their orbits in a magnetic field, in our DFT code, in which at least one calculation stopped for want of memory: 86 s on 16 vCPUs (Intel Xeon).", "LAK Fermi sheets at 295 K, with their orbits in a magnetic field, in our DFT code (14 atoms): 107 s on 16 vCPUs (Intel Xeon).", "HSE06 Fermi sheets at 295 K, with their orbits in a magnetic field, in our DFT code, in which at least one calculation stopped for want of memory: 84 s on 16 vCPUs (AMD EPYC).", "HSE06 Fermi sheets at 295 K, with their orbits in a magnetic field, in our DFT code (14 atoms): 81 s on 16 vCPUs (Intel Xeon).", "r²SCAN with spin–orbit coupling Fermi sheets at 295 K, with their orbits in a magnetic field, in our DFT code, in which at least one calculation stopped for want of memory: 302 s on 16 vCPUs (AMD EPYC).", "r²SCAN with spin–orbit coupling Fermi sheets at 295 K, with their orbits in a magnetic field, in our DFT code (14 atoms): 80 s on 16 vCPUs (AMD EPYC).", "r²SCAN Fermi sheets at 295 K, for the sum over their triangles, in our DFT code (14 atoms): 240 s on 16 vCPUs (AMD EPYC).", "PBEsol Fermi sheets at 295 K, for the sum over their triangles, in our DFT code (14 atoms): 237 s on 16 vCPUs (AMD EPYC).", "LAK Fermi sheets at 295 K, for the sum over their triangles, in our DFT code (14 atoms): 326 s on 16 vCPUs (AMD EPYC).", "HSE06 Fermi sheets at 295 K, for the sum over their triangles, in our DFT code (14 atoms): 628 s on 16 vCPUs (Intel Xeon).", "r²SCAN with spin–orbit coupling Fermi sheets at 295 K, for the sum over their triangles, in our DFT code, in which at least one calculation stopped for want of memory: 164 s on 16 vCPUs (Intel Xeon).", "r²SCAN with spin–orbit coupling Fermi sheets at 295 K, for the sum over their triangles, in our DFT code (14 atoms): 1,378 s on 32 vCPUs (Intel Xeon)."]}